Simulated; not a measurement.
{"formula": "RbNaI2", "space_group": "R-3m", "property": "Bader charges", "method": {"name": "r²SCAN+rVV10, with Bader's analysis of the density", "program": "our DFT code", "known_error": "In our tests on over 100 crystals, our DFT code's and VASP's mean charges of an element differed by 0.01 e in the median, and by about 0.3 e at most, in perchlorates, where our DFT code's match a calculation with all the electrons."}, "notes": ["A Bader charge is not an oxidation state: in a salt it's usually smaller, and in an alloy it also counts how the atoms share the space.", "Our own script averages the atoms' charges, and gives any maximum of the density on a bond between two like atoms of a non-metal or metalloid to those atoms.", "The values leave out spin–orbit coupling.", "The remaining notes are on the crystal's structure and ground state.", "The gap of a halide in r²SCAN+rVV10 is typically 25 to 35% too narrow, by our tests.", "With spin–orbit coupling a gap in r²SCAN+rVV10 is usually too narrow, so it needn't be nearer the real one than the gap without."], "values": {"mean_charges_e": {"Rb": 0.81, "Na": 0.87, "I": -0.84}, "mean_basin_volumes_Å3": {"Rb": 29.8, "Na": 10.7, "I": 59.6}}, "structure": {"cell": {"a": 4.786, "c": 24.253}, "sites": [["Rb", "3a", 0, 0, 0], ["Na", "3b", 0, 0, 0.5], ["I", "6c", 0, 0, 0.2382]], "relaxed_in": "r²SCAN+rVV10", "starting_structure": "a calculated one from the Alexandria database"}, "ground_state": {"method": "r²SCAN+rVV10", "program": "our DFT code", "energy_above_hull_meV_per_atom": 18, "magnetic_order": "none"}, "run_times": {"this_property": ["Our DFT code, r²SCAN+rVV10 single point with Bader charges (4 atoms, 256 k-points): 8 s on 4 vCPUs (Intel Xeon)."]}}